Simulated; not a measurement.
{"formula": "Sr2Ni3CuAs4", "space_group": "P-4m2", "property": "electric field gradients and quadrupole couplings", "method": {"name": "r²SCAN", "program": "our DFT code", "known_error": "In our tests on 74 crystals, 83 quadrupole couplings of various elements lay typically 10% from the measured ones, and within 25% four times in five, though small ones can be far off."}, "notes": ["The gradients are for atoms at rest. Vzz is the tensor's principal value of largest size. A coupling is the size of eQVzz/h, for the isotope's tabulated quadrupole moment Q (Stone, IAEA, INDC(NDS)-0833, 2021). A site's number counts its element's sites in the structure's order."], "caution": "Some of these results are doubtful; see the notes after them.", "structure": {"cell": {"a": 4.242, "c": 9.713}, "sites": [["Sr", "2g", 0, 0.5, 0.25], ["Ni", "1a", 0, 0, 0], ["Ni", "2g", 0, 0.5, 0.6149], ["Cu", "1b", 0.5, 0.5, 0], ["As", "1c", 0.5, 0.5, 0.5], ["As", "1d", 0, 0, 0.5], ["As", "2g", 0, 0.5, 0.8664]], "relaxed_in": "r²SCAN", "starting_structure": "a calculated one from the Alexandria database"}, "values": {"sites": {"Sr": {"Vzz_1e21_V_per_m2": 1.13, "asymmetry": 0.64, "isotope": "87Sr", "quadrupole_coupling_size_MHz": 8.34, "highest_NQR_line_MHz": 1.34}, "Ni1": {"Vzz_1e21_V_per_m2": null}, "Ni2": {"Vzz_1e21_V_per_m2": -2.11, "asymmetry": 0.27, "isotope": "61Ni", "quadrupole_coupling_size_MHz": 8.28, "highest_NQR_line_MHz": 4.19}, "Cu": {"Vzz_1e21_V_per_m2": 0.62, "asymmetry": 0.0, "Vzz_axis": "along c", "isotope": "63Cu", "quadrupole_coupling_size_MHz": 3.31, "highest_NQR_line_MHz": 1.65}, "As1": {"Vzz_1e21_V_per_m2": -13.6, "asymmetry": 0.0, "isotope": "75As", "quadrupole_coupling_size_MHz": 102, "highest_NQR_line_MHz": 51.2}, "As2": {"Vzz_1e21_V_per_m2": -13.8, "asymmetry": 0.0, "isotope": "75As", "quadrupole_coupling_size_MHz": 104, "highest_NQR_line_MHz": 51.8}, "As3": {"Vzz_1e21_V_per_m2": 1.69, "asymmetry": 0.54, "isotope": "75As", "quadrupole_coupling_size_MHz": 12.7, "highest_NQR_line_MHz": 6.64}}}, "ground_state": {"method": "r²SCAN", "program": "our DFT code", "energy_above_hull_meV_per_atom": 15, "magnetic_order": "none"}, "notes_on_the_results": {"notes": ["In 10²¹ V/m², Vzz comes out as +0.08 (asymmetry 0.00) at Ni1. That isn't given as a value, since it changes much with the k-points.", "By Löwdin's projections, Cu's d orbitals hold 9.72 electrons, and dxy + dx²−y² − (dxz + dyz)/2 − dz² is +0.01, with z along the axis of Vzz. These counts move charge from anions to cations, so they compare only between sites with like neighbours, and to about 0.03 electron. A positive imbalance makes Vzz more positive, but uneven p orbitals, which aren't counted, often outweigh it.", "The gradient at Ni2 is less sure than the known error says. In our repeats of gradients over 0.3 × 10²¹ V/m² that passed our other checks, our DFT code's and VASP's sizes differed by over a quarter at 17 of 48 sites of Ni and 12 of 44 of Ir, against 4% of all others.", "At Sr, Ni2, As1, As2 and As3, a coarser mesh of k-points may change the gradient by up to a quarter, or by 0.04 × 10²¹ V/m² where it is small."]}, "run_times": {"this_property": ["Our DFT code, r²SCAN single point with electric field gradients, 2 runs (10 atoms): 27 s (1,152 k-points) and 36 s (2,250 k-points) on 16 vCPUs (AMD EPYC).", "Our DFT code, r²SCAN single point (10 atoms, 486 k-points): 52 s on 4 vCPUs (AMD EPYC).", "Together these used 20 vCPU-minutes."]}}